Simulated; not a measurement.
{"reaction": "SiMe3(NMe2) → SiHMe3 + MeN=CH2", "what": "β-Hydride elimination from NMe2 in (dimethylamino)trimethylsilane (DMATMS), in the gas", "ligands": {"Me": "methyl", "NMe2": "dimethylamido"}, "about": "Each species is calculated as one uncharged molecule in vacuum, in its lowest form found, whatever its form in a real solid, liquid or vapour. Molecules are chosen to fill series, and some have never been made.", "series": ["β-Hydride elimination from NMe2 in MMe3(NMe2), in the gas", "β-Hydride elimination from X in SiMe3X, in the gas", "β-Hydride elimination from NMe2 in Si(NMe2)Z3, in the gas"], "method": {"program": "The DFT code, in Gaussian basis sets, with all electrons and scalar relativity (X2C).", "structures": "Shapes, conformers and spins were searched with the learned potential OrbMol-v2. The lowest few of each spin were then relaxed in PBE0-D3(BJ), which also gave the harmonic vibrations. That used x2c-TZVPPall on C and H, and the energies' basis on other atoms.", "energies": "Single points on those structures, each with a search for lower electronic states, in x2c-TZVPPall (quadruple zeta from K on) with added diffuse functions, and with no counterpoise correction. Open shells are unrestricted, and so is a singlet where that lowers it. Each species has the spin that is lowest in ωB97M-V, which is the main method. ωB97M(2) is a double hybrid.", "CCSD(T)": "On restricted Hartree–Fock orbitals, in x2c-TZVPPall, plus MP2's change on going to x2c-QZVPPall with added diffuse functions. Hf to Hg instead have cc-pwCVTZ-PP and cc-pwCVQZ-PP, with core potentials. The valence is correlated, with any shells just under it, and the rest is frozen. It isn't extrapolated to a complete basis.", "thermal_terms": "An ideal gas at 1 bar, of rigid rotors with PBE0-D3(BJ)'s unscaled harmonic vibrations. The entropy of modes under about 100 cm⁻¹ is damped by Grimme's formula. Only one conformer counts, so entropies and free energies of floppy molecules are rough. All the methods share these terms, and the spin–orbit shift.", "charges_and_bond_orders": "Intrinsic charges and spin populations come from the DFT code's own form of intrinsic atomic orbitals, and bond orders are Wiberg–Mayer indices in similar orbitals.", "spin_orbit_coupling": "Only degenerate radicals' first-order lowering is counted, from their PBE0 orbitals, or for a free atom from the DFT code's built-in PBE atom."}, "check_against_measurements": "This kind of step is unchecked, as the check had no such case. On 16 measured enthalpies of reductive elimination (of H2, CH4, SiH4 or a halogen, mostly from groups 13 and 14), ωB97M-V is off by a mean of 11 kJ/mol (3.7%), and passes the marks that were set beforehand.", "check_of_the_search": "Of 139 random reactions that were searched again, with 2.5 times the effort and other random starts, 0 of 263 species and 2 of 32 saddles came out over 4 kJ/mol lower. The largest fall in a barrier was 41 kJ/mol (13%). The reaction enthalpies moved by a mean of 0.1 kJ/mol (0.04%). That leaves out 1 whose repeat hadn't ended.", "products_less_reactants": {"enthalpy_at_298_K_kJ_per_mol": {"ωB97M-V": 149.8, "PBE0-D3(BJ)": 156.1, "r²SCAN-D4": 149.1, "ωB97M(2)": 148.1, "CCSD(T)": 144.8}, "agreement": "The 5 values agree on its sign. They span 11 kJ/mol, or 8% of ωB97M-V's.", "its_parts_kJ_per_mol": {"ωB97M-V electronic energy": 165.3, "spin–orbit shift": 0.0, "PBE0-D3(BJ) zero-point energy": -16.3, "heating to 298 K": 0.8}, "PBE0-D3(BJ)_entropy_at_298_K_J_per_mol_K": 160, "ωB97M-V_Gibbs_energy_at_1_bar_kJ_per_mol": {"298 K": 102, "500 K": 68, "700 K": 35}, "D3(BJ)_dispersion's_part_of_PBE0's_value_kJ_per_mol": 15.9}, "barrier": {"path": "One step, in the reactant's spin, in which a hydrogen moves from the ligand's β carbon to the centre, through a four-membered ring. No other mechanism was searched, and one may be faster.", "search": "It's the lowest found in 16 tries with the learned potential OrbMol-v2, refined in PBE0-D3(BJ). Only the potential's own saddle, which lies close by, was followed downhill to both sides.", "check_against_measurements": "This reaction counts as unchecked, as the check had too few cases like it. A check on 9 measured activation energies (of β-hydride elimination from alkyls of B, Al and Ga, and of the decay of SiH4, Si2H6 and GeH4) missed its marks, as only 5 gave a saddle in PBE0. With ωB97M-V added for such saddles, 9 of the same cases give one, and ωB97M-V is off by a mean of 10 kJ/mol (6.3%), and most on Si2H6, whose saddle lies under its products. Its changes between like molecules are 83% off, and too few are clear for a verdict.", "from_the_separate_reactants_to_the_saddle_without_tunnelling": {"enthalpy_at_298_K_kJ_per_mol": {"ωB97M-V": 338.9, "PBE0-D3(BJ)": 329.7, "r²SCAN-D4": 321.3, "ωB97M(2)": 343.4, "CCSD(T)": 342.5}, "agreement": "The 5 values agree on its sign. They span 22 kJ/mol, or 7% of ωB97M-V's.", "its_parts_kJ_per_mol": {"ωB97M-V electronic energy": 354.7, "spin–orbit shift": 0.0, "PBE0-D3(BJ) zero-point energy": -14.0, "heating to 298 K": -1.8}, "PBE0-D3(BJ)_entropy_at_298_K_J_per_mol_K": -9, "ωB97M-V_Gibbs_energy_at_1_bar_kJ_per_mol": {"298 K": 342, "500 K": 343, "700 K": 345}, "D3(BJ)_dispersion's_part_of_PBE0's_value_kJ_per_mol": -1.1}, "saddle_in_PBE0-D3(BJ)": {"imaginary_wavenumber_cm⁻¹": 653, "breaking": [{"bond": "C–H", "length_Å": 1.446, "order": 0.38}, {"bond": "Si–N", "length_Å": 2.25, "order": 0.23}], "forming": [{"bond": "Si–H", "length_Å": 1.656, "order": 0.38}], "moving_hydrogen's_intrinsic_charge_e": -0.07, "centre's_intrinsic_charge_e": 1.24, "atoms_Å": "Si 0.000 0.000 0.000; C 0.662 -1.345 -1.107; H 1.632 -0.982 -1.461; H 0.805 -2.296 -0.599; H 0.038 -1.499 -1.987; C 0.846 0.340 1.631; H 1.696 1.009 1.478; H 1.175 -0.588 2.094; H 0.166 0.830 2.332; C 0.320 1.607 -0.973; H -0.109 1.571 -1.977; H -0.104 2.473 -0.458; H 1.398 1.782 -1.071; C -1.637 -2.707 0.432; N -1.237 -1.506 1.126; C -2.040 -0.472 0.867; H -0.919 -3.506 0.624; H -1.707 -2.583 -0.662; H -2.619 -3.058 0.776; H -2.009 0.374 1.557; H -3.039 -0.607 0.427; H -1.608 0.254 -0.307"}}, "rates": {"method": "Transition-state theory for this one path, with no tunnelling or recrossing. It's capped where the step or its reverse would outrun the collisions of hard spheres 5 Å across. It's the forward rate alone, in the high-pressure limit, so a small molecule at a reactor's pressure can be far slower, and a surface far faster. The rates aren't checked against measurements, and an error of 10 kJ/mol changes one 8-fold at 300 °C. The methods share their entropies, whose error can be tenfold too, and isn't in the spread.", "200 °C": {"log10_of_the_rate_per_s": {"ωB97M-V": -24.9, "PBE0-D3(BJ)": -23.9, "r²SCAN-D4": -22.9, "ωB97M(2)": -25.4, "CCSD(T)": -25.3}, "spread_across_methods_in_powers_of_ten": 2.4, "in_ωB97M-V": {"set_by": "the saddle", "ΔH_kJ_per_mol": 338, "log10_of_the_prefactor_of_exp(−ΔH/RT)_per_s": 12.5}}, "300 °C": {"log10_of_the_rate_per_s": {"ωB97M-V": -18.2, "PBE0-D3(BJ)": -17.4, "r²SCAN-D4": -16.6, "ωB97M(2)": -18.7, "CCSD(T)": -18.6}, "spread_across_methods_in_powers_of_ten": 2.0, "in_ωB97M-V": {"set_by": "the saddle", "ΔH_kJ_per_mol": 338, "log10_of_the_prefactor_of_exp(−ΔH/RT)_per_s": 12.6}}, "400 °C": {"log10_of_the_rate_per_s": {"ωB97M-V": -13.6, "PBE0-D3(BJ)": -12.9, "r²SCAN-D4": -12.2, "ωB97M(2)": -13.9, "CCSD(T)": -13.9}, "spread_across_methods_in_powers_of_ten": 1.7, "in_ωB97M-V": {"set_by": "the saddle", "ΔH_kJ_per_mol": 338, "log10_of_the_prefactor_of_exp(−ΔH/RT)_per_s": 12.6}}}, "species": [{"species": "SiMe3(NMe2)", "name": "(dimethylamino)trimethylsilane (DMATMS)", "formula": "C5H15NSi", "spin": "singlet", "starts_relaxed": {"by the learned potential": 24, "by DFT, until clearly higher": 1}, "in_PBE0-D3(BJ)": {"bonds_to_the_centre": [{"ligand": "Me", "count": 3, "distances_Å": {"Si–C": 1.871}, "bond_order": 0.88, "relaxed_force_constant_N_per_m": 285, "ligand's_intrinsic_charge_e": -0.3}, {"ligand": "NMe2", "count": 1, "distances_Å": {"Si–N": 1.735}, "bond_order": 0.84, "relaxed_force_constant_N_per_m": 375, "ligand's_intrinsic_charge_e": -0.37}], "angles_degrees": {"C–Si–C": [109, 110], "C–Si–N": [108, 113]}, "centre's_charge_e": {"intrinsic": 1.29, "Bader": 2.93}, "dipole_moment_D": 0.19, "highest_filled_level_eV": -6.03, "orbital_gap_eV": 5.78, "zero_point_energy_kJ_per_mol": 507.0, "entropy_at_298_K_J_per_mol_K": 431, "strongest_harmonic_infrared_bands_[cm⁻¹,km/mol]": [[854, 170], [870, 142], [1020, 134], [1271, 107], [2961, 193]], "atoms_Å": "Si 0.000 0.000 0.000; C 1.215 -1.249 -0.681; H 2.166 -0.756 -0.898; H 1.407 -2.047 0.040; H 0.869 -1.705 -1.610; C 0.744 0.875 1.477; H 1.713 1.300 1.202; H 0.903 0.184 2.307; H 0.120 1.698 1.832; C -0.365 1.272 -1.333; H -0.801 0.800 -2.217; H -1.072 2.025 -0.975; H 0.543 1.792 -1.649; C -2.029 -1.846 -0.319; N -1.422 -0.846 0.523; C -2.383 -0.205 1.385; H -1.278 -2.348 -0.930; H -2.792 -1.430 -0.996; H -2.522 -2.613 0.291; H -2.883 -0.947 2.020; H -3.170 0.328 0.828; H -1.895 0.514 2.045"}}, {"species": "SiHMe3", "name": "trimethylsilane", "formula": "C3H10Si", "spin": "singlet", "starts_relaxed": {"by the learned potential": 16, "by DFT, until clearly higher": 1}, "in_PBE0-D3(BJ)": {"bonds_to_the_centre": [{"ligand": "H", "count": 1, "distances_Å": {"Si–H": 1.493}, "bond_order": 0.92, "relaxed_force_constant_N_per_m": 271, "ligand's_intrinsic_charge_e": -0.16}, {"ligand": "Me", "count": 3, "distances_Å": {"Si–C": 1.873}, "bond_order": 0.91, "relaxed_force_constant_N_per_m": 285, "ligand's_intrinsic_charge_e": -0.29}], "angles_degrees": {"C–Si–C": [110], "C–Si–H": [109]}, "centre's_charge_e": {"intrinsic": 1.03, "Bader": 2.81}, "dipole_moment_D": 0.59, "highest_filled_level_eV": -8.54, "orbital_gap_eV": 8.36, "zero_point_energy_kJ_per_mol": 311.5, "entropy_at_298_K_J_per_mol_K": 331, "strongest_harmonic_infrared_bands_[cm⁻¹,km/mol]": [[868, 61], [911, 317], [1273, 77], [2176, 158], [3130, 58]], "atoms_Å": "Si 0.000 0.000 0.000; H -1.474 -0.203 0.126; C 0.868 -1.176 1.171; H 0.572 -0.993 2.206; H 1.953 -1.056 1.107; H 0.632 -2.216 0.934; C 0.400 1.775 0.447; H 0.096 2.003 1.471; H -0.112 2.474 -0.218; H 1.474 1.962 0.366; C 0.504 -0.354 -1.769; H -0.006 0.313 -2.466; H 1.581 -0.216 -1.899; H 0.263 -1.381 -2.051"}}, {"species": "MeN=CH2", "name": "N-methylmethanimine", "formula": "C2H5N", "smiles": "C=NC", "spin": "singlet"}], "run_times": ["search over shapes, conformers and spins, with the learned potential OrbMol-v2, 3 runs (8 to 22 atoms): 21 to 35 s each on 4 vCPUs (AMD EPYC).", "PBE0-D3(BJ) relaxations and vibrations, in the DFT code (22 atoms): 59 s on 8 vCPUs (AMD EPYC).", "single points in four functionals, with PBE0's charges and bond orders, in the DFT code, 2 runs (22 atoms): 58 to 65 s each on 8 vCPUs (AMD EPYC).", "PBE0-D3(BJ) relaxations and vibrations, in the DFT code, 2 runs (8 to 14 atoms): 23 to 34 s each on 4 vCPUs (AMD EPYC).", "single points in four functionals, with PBE0's charges and bond orders, in the DFT code, 2 runs (8 to 14 atoms): 23 to 48 s each on 4 vCPUs (AMD EPYC).", "CCSD(T) in a triple-zeta basis, and MP2 in a quadruple-zeta one, in the DFT code, 3 runs (14 to 22 atoms): 14 to 234 s each on 16 vCPUs (AMD EPYC).", "CCSD(T) in a triple-zeta basis, and MP2 in a quadruple-zeta one, in the DFT code (8 atoms): 6 s on 8 vCPUs (AMD EPYC).", "search for the saddle point, with the learned potential OrbMol-v2 (22 atoms): 185 s on 4 vCPUs (Intel Xeon).", "PBE0-D3(BJ) saddle search and vibrations, in the DFT code (22 atoms): 72 s on 8 vCPUs (AMD EPYC)."]}